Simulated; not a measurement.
{"what": "Decomposition of WOBr3 in the gas", "formula": "WOBr3", "about": "The first step by which one uncharged molecule falls into two, in the gas, which competes with atomic layer deposition. Routes of several steps, chains of radicals, reactions between molecules and those on surfaces weren't searched, and any of them can be far faster. The molecule is a precursor, a co-reactant or a possible by-product of a cycle that deposits a conductor, and may never have been made. Formulas show which atoms are joined, and no multiple bonds.", "method": {"program": "The DFT code, in Gaussian basis sets, with all electrons and scalar relativity (X2C), but for the values that are marked as in plane waves.", "search": "The learned potential OrbMol-v2 searched each species' shapes, conformers and spins. It also ranked the breaking of every bond outside a ring, and the usual eliminations, in which an atom or group moves through a ring of up to six to another that then leaves. It sought the saddles of up to six with low products. DFT followed the loss of each ligand from a metal, and what the potential found likeliest of the rest. Retro-ene steps, those that break two bonds of a ring, and most within one alkyl group weren't searched.", "structures": "The lowest few forms of each low spin, and the saddles, were relaxed in PBE0-D3(BJ), which also gave the harmonic vibrations. That used x2c-TZVPPall on C and H, and the energies' basis on other atoms.", "energies": "Single points on those structures, each with a search for lower electronic states, in x2c-TZVPPall (quadruple zeta from K on) with added diffuse functions, and with no counterpoise correction. Open shells are unrestricted, and so is a singlet where that lowers it. Each species has the spin that is lowest in ωB97M-V, which is the main method, and a saddle has the molecule's. ωB97M(2) is a double hybrid, which can fail badly for a partly filled d shell.", "CCSD(T)": "On restricted Hartree–Fock orbitals, in x2c-TZVPPall, plus MP2's change on going to x2c-QZVPPall with added diffuse functions. Hf to Hg instead have cc-pwCVTZ-PP and cc-pwCVQZ-PP, with core potentials. The valence is correlated, with any shells just under it. It isn't extrapolated to a complete basis.", "plane_waves": "Four functionals that are used on metals' surfaces are shown for comparison, and enter no rate. They are PAW single points on the same structures and spins, with 10 Å or more between periodic images, and cutoffs centred on 510 or 570 eV. RPBE has no dispersion, and optB88-vdW is close kin to rev-vdW-DF2, so their agreement shows little.", "thermal_terms": "An ideal gas of rigid rotors with unscaled harmonic vibrations, in one conformer. The entropy of modes under about 100 cm⁻¹ is damped by Grimme's formula. All the methods share these terms, and the spin–orbit shift.", "charges_and_bond_orders": "Intrinsic charges come from the DFT code's own form of intrinsic atomic orbitals, and bond orders are Wiberg–Mayer indices in similar orbitals.", "rates": "A channel with a saddle has transition-state theory's rate, with no tunnelling. One without is a rough ceiling, as no path was calculated: the equilibrium constant, times the rate at which its products would rejoin at every collision of hard spheres 5 Å across. That ceiling and kT/h cap every channel. A barrier to rejoining, a change of spin or the need to line up can make the real rate lower by powers of ten. Each is then slowed to 100 Pa of N2 by Lindemann and Hinshelwood's formula, with strong collisions and harmonic states. They're forward rates alone, and an error of 10 kJ/mol changes one 8-fold at 300 °C. The shared entropies' error can be tenfold too, and isn't in the spread."}, "check_against_measurements": "On 30 measured transition metals' bond enthalpies (nearly all to F, Cl or methyl, and none of them to Zr or Hf), ωB97M-V is off by a mean of 18 kJ/mol (4.8%), and passes the marks that were set beforehand. Those had too few cases like this molecule's fastest channel to check it. Against 5 measured rates of silanes' and aluminium alkyls' eliminations at high pressure, the rates were off by a mean factor of 18.1 in ωB97M-V, 19.8 in PBE0-D3(BJ) and 86.0 in r²SCAN-D4. As free-energy barriers, in ωB97M-V, 8 differences between them of over 0.2 eV (0.68 on average) were 29% off, and 100% had the right sign. So ωB97M-V missed our pass mark (tenfold, with differences under 50% off and 85% right in sign). No transition metal's rate was checked, nor the slowing at low pressure.", "searched": {"starts_of_the_molecule": 20, "channels_ranked_by_the_learned_potential": 3, "saddles_sought": 0, "saddles_that_it_found": 0}, "doubts": ["Some of these results are doubtful; see the notes after them."], "channels": [{"reaction": "WOBr3 → WOBr2 + Br", "how": "a ligand leaves the metal", "products_less_the_molecule": {"enthalpy_at_298_K_kJ_per_mol": {"ωB97M-V": 287.6, "PBE0-D3(BJ)": 304.1, "r²SCAN-D4": 317.8, "ωB97M(2)": 309.9, "CCSD(T)": 301.1}, "agreement": "They agree on its sign, and span 30 kJ/mol, or 10% of ωB97M-V's.", "the_same_in_plane_waves": {"rev-vdW-DF2": 323.8, "r²SCAN+rVV10": 321.5, "optB88-vdW": 321.0, "RPBE": 286.8}, "spin–orbit_shift_within_those_kJ_per_mol (self-consistent two-component PBE0's)": -17.0, "PBE0-D3(BJ)_entropy_at_298_K_and_1_bar_J_per_mol_K": 129}, "ceiling_on_the_forward_rate_at_300_°C": {"log10_per_s_in_100_Pa_of_N2": {"ωB97M-V": -10.6, "PBE0-D3(BJ)": -12.0, "r²SCAN-D4": -13.1, "ωB97M(2)": -12.5, "CCSD(T)": -11.7}, "in_ωB97M-V": {"at_high_pressure": {"log10_per_s": -9.7, "Arrhenius_energy_kJ_per_mol": 288, "log10_of_the_prefactor_per_s": 16.5}, "log10_of_the_share_of_10_Pa_of_this_reactant_that_this_step_alone_would_split_at_equilibrium": -7.7}}}, {"reaction": "WOBr3 → WBr3 + O", "how": "a ligand leaves the metal", "products_less_the_molecule": {"enthalpy_at_298_K_kJ_per_mol": {"ωB97M-V": 656.5, "PBE0-D3(BJ)": 655.8, "r²SCAN-D4": 694.6, "ωB97M(2)": 697.4, "CCSD(T)": 680.0}, "agreement": "They agree on its sign, and span 42 kJ/mol, or 6% of ωB97M-V's.", "the_same_in_plane_waves": {"rev-vdW-DF2": 741.3, "r²SCAN+rVV10": 697.2, "optB88-vdW": 731.1, "RPBE": 686.6}, "spin–orbit_shift_within_those_kJ_per_mol (self-consistent two-component PBE0's)": -1.6, "PBE0-D3(BJ)_entropy_at_298_K_and_1_bar_J_per_mol_K": 129}, "ceiling_on_the_forward_rate_at_300_°C": {"log10_per_s_in_100_Pa_of_N2": {"ωB97M-V": -43.1, "PBE0-D3(BJ)": -43.0, "r²SCAN-D4": -46.6, "ωB97M(2)": -46.8, "CCSD(T)": -45.2}, "in_ωB97M-V": {"at_high_pressure": {"log10_per_s": -43.1, "Arrhenius_energy_kJ_per_mol": 655, "log10_of_the_prefactor_per_s": 16.6}, "log10_of_the_share_of_10_Pa_of_this_reactant_that_this_step_alone_would_split_at_equilibrium": -24.5}}}], "these_channels_together": {"conditions": "10 Pa of the vapour in 100 Pa of N2. In ωB97M-V at 300 °C the fastest is WOBr3 → WOBr2 + Br, which has only a ceiling. It's for single molecules, with no oligomer counted.", "fastest_of_them_at_300_°C": "the same in every method", "log10_of_the_ceiling_on_the_forward_rate_per_s": {"100 °C": {"ωB97M-V": -23.9, "PBE0-D3(BJ)": -26.2, "r²SCAN-D4": -28.1, "ωB97M(2)": -27.0, "CCSD(T)": -25.8}, "200 °C": {"ωB97M-V": -15.8, "PBE0-D3(BJ)": -17.5, "r²SCAN-D4": -18.9, "ωB97M(2)": -18.1, "CCSD(T)": -17.2}, "300 °C": {"ωB97M-V": -10.6, "PBE0-D3(BJ)": -12.0, "r²SCAN-D4": -13.1, "ωB97M(2)": -12.5, "CCSD(T)": -11.7}, "400 °C": {"ωB97M-V": -7.2, "PBE0-D3(BJ)": -8.3, "r²SCAN-D4": -9.2, "ωB97M(2)": -8.7, "CCSD(T)": -8.1}}, "spread_across_methods_in_powers_of_ten": {"100 °C": 4.1, "200 °C": 3.1, "300 °C": 2.5, "400 °C": 2.0}, "°C_at_which_the_ceiling_on_the_forward_rate_reaches_0.01_per_s": {"ωB97M-V": 650, "PBE0-D3(BJ)": 705, "r²SCAN-D4": 745, "ωB97M(2)": 720, "CCSD(T)": 695}, "°C_at_which_WOBr3 → WOBr2 + Br_alone_would_split_1%_of_10_Pa_of_its_reactant_at_equilibrium": {"ωB97M-V": 730, "PBE0-D3(BJ)": 785, "r²SCAN-D4": "over 800", "ωB97M(2)": "over 800", "CCSD(T)": 775}}, "species": [{"species": "WOBr3", "spin_in_ωB97M-V": "doublet", "spins_relaxed_in_DFT": ["doublet"], "in_PBE0-D3(BJ)": {"ligands": [{"ligand": "Br", "count": 3, "distances_Å": {"W–Br": [2.399]}, "summed_bond_order": 1.0, "intrinsic_charge_e": -0.26}, {"ligand": "O", "count": 1, "distances_Å": {"W–O": [1.669]}, "summed_bond_order": 1.98, "intrinsic_charge_e": -0.47}], "centre's_charge_e": {"intrinsic": 1.27, "Bader": 2.15}, "dipole_moment_D": 1.37, "highest_filled_level_eV": -6.38, "orbital_gap_eV": 2.66, "zero_point_energy_kJ_per_mol": 14.5, "entropy_at_298_K_J_per_mol_K": 409, "atoms_Å": "W 0.000 0.000 0.000; Br 2.348 0.492 0.029; Br 0.144 -2.308 -0.639; Br -1.024 0.295 2.139; O -0.676 0.835 -1.278"}}, {"species": "WOBr2", "spin_in_ωB97M-V": "triplet", "spins_relaxed_in_DFT": ["singlet", "triplet"], "other_low_spins'_electronic_energies_over_it_kJ_per_mol": {"broken-symmetry singlet": {"ωB97M-V": 9.1, "PBE0-D3(BJ)": 17.2, "r²SCAN-D4": 5.0, "ωB97M(2)": 8.5}}, "in_PBE0-D3(BJ)": {"ligands": [{"ligand": "Br", "count": 2, "distances_Å": {"W–Br": [2.406]}, "summed_bond_order": 0.91, "intrinsic_charge_e": -0.35}, {"ligand": "O", "count": 1, "distances_Å": {"W–O": [1.668]}, "summed_bond_order": 2.04, "intrinsic_charge_e": -0.48}], "centre's_charge_e": {"intrinsic": 1.17, "Bader": 1.87}, "atoms_Å": "W 0.000 0.000 0.000; Br -2.240 0.573 0.668; Br 0.585 -2.127 -0.963; O 1.206 1.132 0.215"}}, {"species": "Br", "spin_in_ωB97M-V": "doublet"}, {"species": "WBr3", "spin_in_ωB97M-V": "quartet", "spins_relaxed_in_DFT": ["doublet", "quartet"], "other_low_spins'_electronic_energies_over_it_kJ_per_mol": {"broken-symmetry doublet": {"ωB97M-V": 52.6, "PBE0-D3(BJ)": 59.4, "r²SCAN-D4": 43.6, "ωB97M(2)": 54.6}}, "in_PBE0-D3(BJ)": {"ligands": [{"ligand": "Br", "count": 3, "distances_Å": {"W–Br": [2.38]}, "summed_bond_order": 1.03, "intrinsic_charge_e": -0.28}], "centre's_charge_e": {"intrinsic": 0.83, "Bader": 1.43}, "atoms_Å": "W 0.000 0.000 0.000; Br 1.856 0.888 -1.196; Br 0.158 -2.143 1.022; Br -2.014 1.256 0.173"}}, {"species": "O", "spin_in_ωB97M-V": "triplet", "other_low_spins'_electronic_energies_over_it_kJ_per_mol": {"broken-symmetry singlet": {"ωB97M-V": 85.8, "PBE0-D3(BJ)": 72.3, "r²SCAN-D4": 61.5, "ωB97M(2)": 87.5}}}], "relaxed_again_in_plane_waves": {"method": "From the same search, relaxed in rev-vdW-DF2 with the spin held, and with vibrations by finite differences. Its entropy is harmonic, at 1 bar, with softer modes raised to 50 cm⁻¹.", "species": [{"species": "WOBr3", "in_rev-vdW-DF2": {"spin": "doublet", "entropy_at_298_K_J_per_mol_K": 421, "wavenumbers_cm⁻¹_(imaginary_as_negative)": "46 59 87 117 193 249 265 294 1004"}}]}, "notes_on_the_results": {"doubts": ["In ωB97M-V the broken-symmetry singlet of WOBr2 is only 9 kJ/mol higher, which is too little to be sure of its spin."]}, "run_times": ["search over shapes, conformers and spins, with the learned potential OrbMol-v2, 3 runs (4 to 5 atoms): 19 to 32 s each on 4 vCPUs (AMD EPYC, Intel Xeon).", "rev-vdW-DF2 relaxations and vibrations in plane waves, in the DFT code (5 atoms): 2,648 s on 8 vCPUs (Intel Xeon).", "single points in four functionals in plane waves, in the DFT code, 6 runs (1 to 5 atoms): 57 to 259 s each on 8 vCPUs (AMD EPYC, Intel Xeon).", "PBE0-D3(BJ) relaxations and vibrations, in the DFT code (5 atoms): 2,549 s on 8 vCPUs (Intel Xeon).", "single points in four functionals, with PBE0's charges and bond orders, in the DFT code (5 atoms): 318 s on 8 vCPUs (Intel Xeon).", "survey of the ways to fall apart, with the learned potential OrbMol-v2 (5 atoms): 30 s on 4 vCPUs (AMD EPYC).", "PBE0 single points without and with spin–orbit coupling, in the DFT code, 5 runs (1 to 5 atoms): 3 to 277 s each on 4 vCPUs (AMD EPYC, Intel Xeon).", "CCSD(T) in a triple-zeta basis, and MP2 in a quadruple-zeta one, in the DFT code, 3 runs (4 to 5 atoms): 214 to 1,171 s each on 16 vCPUs (AMD EPYC).", "PBE0-D3(BJ) relaxations and vibrations, in the DFT code, 4 runs (1 to 4 atoms): 6 to 15,821 s each on 4 vCPUs (AMD EPYC, Intel Xeon).", "single points in four functionals, with PBE0's charges and bond orders, in the DFT code, 7 runs (1 to 4 atoms): 4 to 644 s each on 4 vCPUs (AMD EPYC, Intel Xeon).", "CCSD(T) in a triple-zeta basis, and MP2 in a quadruple-zeta one, in the DFT code, 2 runs (1 atoms): 3 to 4 s each on 4 vCPUs (AMD EPYC)."]}